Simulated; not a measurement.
{"formula": "Nb2Ru5GeB2", "space_group": "P4/mbm", "property": "Bader charges", "method": {"name": "r²SCAN, with Bader's analysis of the density", "program": "our DFT code", "known_error": "In our tests on over 100 crystals, our DFT code's and VASP's mean charges of an element differed by 0.01 e in the median, and by about 0.3 e at most, in perchlorates, where our DFT code's match a calculation with all the electrons."}, "notes": ["Sites are numbered by element in the order of the structure's list, and are given only where an element's atoms differ by 0.05 e or more.", "A Bader charge is not an oxidation state: in a salt it's usually smaller, and in an alloy it also counts how the atoms share the space.", "Our own script averages the atoms' charges, and gives any maximum of the density on a bond between two like atoms of a non-metal or metalloid to those atoms.", "Electrons between the atoms, as in an electride, count as an atom's unless the density has a maximum there."], "structure": {"cell": {"a": 9.277, "c": 2.959}, "sites": [["Nb", "4g", 0.1766, 0.6766, 0], ["Ru", "2c", 0, 0.5, 0.5], ["Ru", "8j", 0.0684, 0.2141, 0.5], ["Ge", "2a", 0, 0, 0], ["B", "4g", 0.3761, 0.8761, 0]], "relaxed_in": "r²SCAN", "starting_structure": "a calculated one from the Alexandria database"}, "values": {"mean_charges_e": {"Nb": 1.37, "Ru": -0.48, "Ge": 0.2, "B": -0.27}, "charges_of_unlike_sites_e": {"Ru1": -0.43, "Ru2": -0.49}, "mean_basin_volumes_Å3": {"Nb": 12.7, "Ru": 15.1, "Ge": 12.4, "B": 7.1}}, "ground_state": {"method": "r²SCAN", "program": "our DFT code", "energy_above_hull_meV_per_atom": 0, "magnetic_order": "none"}, "run_times": {"this_property": ["Our DFT code, r²SCAN single point with Bader charges (20 atoms, 352 k-points): 35 s on 16 vCPUs (Intel Xeon)."]}}